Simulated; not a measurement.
{"formula": "SrC2O2N2", "space_group": "R3c", "property": "point defect", "of": {"defect": "O on N's site", "site": ["N", "18b", 0.0442, 0.1306, 0.3827]}, "method": {"name": "r²SCAN supercell at one k-point, searched from several starting structures in PBEsol, relaxed in VASP, given its energies by single points in our DFT code, corrected for its size, and set against HSE06's band edges", "program": "VASP 6.6.1 for the supercells' structures, with our DFT code for their energies, our DFT code for the band edges and the permittivity, and pydefect 0.10.1 for the correction", "known_error": "This sort of defect wasn't checked systematically, but donors' levels deeper than 0.1 eV were 0.4 eV from measured ones on average, and anion vacancies' 0.6 eV; formation energies were 0.5 eV off for Schottky and Frenkel pairs, nearly all in halides, and a like calculation of neutral oxygen vacancies was 0.8 eV off. All those tests but the oxygen vacancies' had VASP's energies for the supercells, and not our DFT code's. The cells weren't relaxed again in our DFT code, which would usually change the energies only slightly. A capture's relaxation and emission peak are more sensitive to that."}, "notes": ["Charges from +1 to −1 were calculated, in a supercell of 84 atoms whose images lie 10.8 Å apart. There, at one mean-value k-point, away from Γ, VASP relaxed twelve defect structures with PBEsol, and then, with r²SCAN, the best at each charge that the defect held. A relaxation stops, often at its first step in the second functional, once it is predicted to gain under 4 meV more in the first or 8 meV in the second, and that gain is counted. One that runs out of steps may have up to 50 meV left. The size correction (after Kumagai and Oba) uses a static permittivity of 8.8 to 8.9 by axis. Of two sites it is on the one that is lowest at a charge of +1, by 0.08 eV in PBEsol. Its other charges were started only there, and on another site its levels may differ.", "The remaining notes are on the crystal's structure and ground state.", "The gap in r²SCAN is typically 20 to 30% too narrow, by our tests."], "caution": "Some of these results are doubtful; see the notes after them.", "values": {"host_band_gap_eV": 5.38, "stable_charges": [1, -1], "transition_levels": [{"charges": "+1/-1", "above_valence_band_eV": 3.98, "below_conduction_band_eV": 1.4}], "formation_energy_with_fermi_level_at_valence_band_top_eV": {"+1": -0.97, "0": 3.14, "-1": 6.98}, "formation_energy_with_fermi_level_in_mid_gap_eV": 1.72, "growth_for_these_energies": {"chemical_potentials_from_elements_at_0_K_eV": {"O": -2.82, "N": -0.04}, "in_equilibrium_with": ["elemental C", "solid SrCN₂ from the Materials Project", "solid SrCO₃ from the Materials Project"]}, "capture_of_a_carrier": {"charge_before": -1, "captures": "hole", "zero_phonon_line_eV": 3.84, "relaxation_energy_eV": 2.5, "mean_phonon_energy_meV": 59, "huang_rhys_factor": 42.4, "classical_barrier_to_nonradiative_capture_eV": 0.18, "emission_peak_if_radiative_eV": 1.34, "emission_width_at_300_K_eV": 1.0}}, "structure": {"cell": {"a": 11.914, "c": 12.56}, "sites": [["Sr", "18b", 0.0049, 0.3573, 0], ["C", "18b", 0.1204, 0.022, 0.1416], ["C", "18b", 0.1263, 0.0423, 0.8811], ["O", "18b", 0.141, 0.4278, 0.8132], ["O", "18b", 0.1704, 0.4175, 0.5421], ["N", "18b", 0.023, 0.1247, 0.6405], ["N", "18b", 0.0442, 0.1306, 0.3827]], "relaxed_in": "r²SCAN", "starting_structure": "a measured one from the Crystallography Open Database"}, "ground_state": {"method": "r²SCAN", "program": "our DFT code", "energy_above_hull_meV_per_atom": 0, "magnetic_order": "none"}, "notes_on_the_results": {"notes": ["Aligned by the mean electrostatic potential, HSE06's valence-band top lies 0.54 eV below r²SCAN's, and its conduction-band bottom 0.39 eV above r²SCAN's, whose gap is 4.45 eV with the supercell's settings. Unless it is said below, a deep level stays put while those edges move, so its depth changes by that edge's shift.", "The formation energies and levels are from single points in our DFT code with r²SCAN, at the same k-point, on the structures that VASP relaxed: the perfect cell's and the defect's at charges of +1, 0 and −1. The elements' energies are our DFT code's too, as the chemical potentials are. The structures, the spins, the orbitals that decide which states count and the relaxation that follows a capture are VASP's. So are r²SCAN's own gap and band edges above, and the energy by which the perfect crystal traps a carrier, which therefore compares only roughly with the energies here.", "The level (+1/−1) takes more than one electron at once (negative U), and there the charge 0 lies 0.14 eV higher.", "At a charge of +1, it has 2 C at 1.39 Å, where N had 2 C at 1.35 Å. At a charge of −1, it has 1 C at 1.33 Å, where N had 2 C at 1.35 Å (of which 1 C is now 1.65 Å away), and 2 C atoms have moved 0.7 Å off their sites.", "By these energies the crystal can't form from N₂ and O₂ at 1000 K and 1 bar (−1.03 eV for N and −1.10 eV for O), so the growth that needs the least of those gases is taken, whether or not it is the best.", "At a charge of −1 the defect can capture a hole from the valence-band top, which frees 3.84 eV. The atoms then move, by 6.9 amu^½ Å in mass-weighted distance, and give 2.50 eV to phonons, so the emission peaks at 1.34 eV. Of that relaxation, 0.42 eV is the correction for the cell's size, mostly for the ions' polarisation beyond it. The motion and its forces are only those within the cell. By the forces that set off that motion, the phonons' mean energy is 59 meV, and so the Huang–Rhys factor is 42. That makes the band 0.90 eV wide at half its height in the cold, and 1.00 eV at 300 K. The two states' parabolas cross 0.18 eV up, which is the classical barrier to capture without light. Any error in HSE06's gap passes into these energies. This capture is at the level (0/−1), 3.84 eV above the valence-band top and 1.54 eV below the conduction-band bottom. That isn't among the levels above, since the state at a charge of 0 misses being stable by 0.14 eV where it comes nearest. In that state, with one unpaired electron and 44% of the atoms' spin on two C, it has 2 C at 1.42 Å, where N had 2 C at 1.35 Å. Stiff modes rule the phonons' mean energy, so the Huang–Rhys factor is a lower bound. The hole is taken from its band's edge, though by this method it first traps itself in this crystal, by 0.55 eV, which would lower the zero-phonon line by as much. In our tests in GaN, this method's emission peaks were 0.15 to 0.9 eV too low.", "With the Fermi level less than 0.97 eV above the valence-band top its energy is below zero, so it would form until it had pushed the Fermi level back.", "Only the nearest neighbours are listed, so longer bonds may be left out. HSE06 often makes so wide a gap too narrow, by a few tenths of an eV or, in the widest, by over 2 eV, so levels may lie further from one edge or both than is given, and one just inside the true gap may be missed. The edges' error also passes into the formation energies of charged states, and of those with a shallow or localised carrier."]}, "run_times": {"this_property": ["Our DFT code, r²SCAN single point (42 atoms, 3×3×3 k-mesh): 23 s on 4 vCPUs (Intel Xeon 6975P-C).", "Our DFT code, HSE06 single point with band energies (42 atoms, 3×3×3 k-mesh, bands at 1 k-point): 2.4 min on 16 vCPUs (AMD EPYC).", "Our DFT code, r²SCAN single point with band energies (42 atoms, 54 k-points, bands at 4 k-points): 15 s on 16 vCPUs (AMD EPYC).", "Our DFT code, r²SCAN DFPT Γ-point phonons, permittivity and Born charges with their ground state (42 atoms, 3×3×3 k-mesh, further k-points of its own for the field's response): 3.0 min on 16 vCPUs (AMD EPYC).", "pydefect, finite-size charge corrections, 12 runs: 2 to 3 s each on 4 vCPUs, summing to 25 s.", "Our DFT code, r²SCAN single point, 4 runs (84 atoms, 1 k-point): from 50 s (charged cell) to 83 s (spin-polarised) on 4 vCPUs (Intel Xeon), summing to 4.1 min.", "Its runs, timed or not, include those on the perfect crystal, and any on an element, but not those behind its hull of competing phases."]}}